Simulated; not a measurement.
{"what": "The passage of one Rh atom through monolayer 1H-NbS₂ with no defect.", "series": ["Metals through monolayer 1H-NbS₂ with no defect (the metal changes)", "Rh through openings in monolayer 1H-NbS₂ (the opening changes)", "Rh through sheets with no defect (the sheet changes)"], "method": "Plane-wave PAW DFT in our DFT code, with a smooth cutoff about 450 eV, Gaussian smearing of 0.1 eV, a dipole correction and a search for lower electronic states at each minimum and top. Structures, and every value that names no other method, are from rev-vdW-DF2 on a shifted 2×2 k-mesh, at its own lattice constant. The values of r²SCAN+rVV10, RPBE are single points at those structures, and not their own minima or saddles. RPBE has no dispersion. In our tests r²SCAN+rVV10 made cells of this sheet magnetic with no guest, which is probably false and makes that method's values noisy. Each value under energies includes the change that rev-vdW-DF2 gave on a shifted 4×4 k-mesh. The periodic cell is neutral, with one guest, and the sheet free-standing, with no substrate, metal film or field. Energies are static, with no zero-point or thermal terms, and with collinear spin and no spin–orbit coupling.", "search": "The learned potential PET-MAD-S 1.6 proposed the structures: it dropped the atom on up to ten spots of each face (or of one, where they're alike) and put it at 16 random places in the sheet, all within 2.5 Å of the cell's middle, and relaxed 14 ways through, of which 2 had their minima relaxed in DFT. The minima and tops given here were then relaxed in rev-vdW-DF2, with every atom free and the cell fixed, the tops by a climbing elastic band. The atom was also dropped on any of the usual sites that those lacked in rev-vdW-DF2 itself. The path is the lowest over all those hops, which may be joined through copies by symmetry. Hops that looked far lower than the highest weren't climbed. No path was tried on which the atom stays behind in place of one of the sheet's, so a lower route may exist.", "lab_check": "The barriers are unchecked, as we found no measured one for a metal's passage through a known opening. Against related measurements, mostly on supported sheets or bulk crystals, r²SCAN+rVV10 missed two of our marks. Taking a top under the free atom's energy plus 0.3 eV as passable, it gave 4 of 5 reported outcomes (3 of them inferred with DFT's help), but not the only one that was blocked, Au at bilayer silica. For K on graphene it gave a binding 46% (0.46 eV) stronger, and a height just over 7% lower, than those on graphite, against marks of 25% and 7%. It met our marks on 6 bond lengths in graphene's holes (1.2% off on average; 4 are EXAFS fits of N-doped carbon powders) and on adatoms' sites and magnetism (5 of 6 right, but not Co's site).", "known_errors": "The search can miss a lower path or minimum. A second one, with other random starts and twice the effort, moved 5 of 58 random cases' barriers by over 0.1 eV: one down by 0.4 eV (53%), and four up by 8 to 14%. Another learned potential led DFT to a barrier over 0.1 eV lower in 2 of 27 (by 4 to 5%), and to such a deeper minimum in 1 of 28 (by 7% of its binding). Cells about twice as large moved 10 barriers by 0.05 eV on average (1.5% of their mean, but 45% of the smallest), and their binding energies by up to 7%, though the cases that depend most on the k-mesh weren't among them. In 4 cases VASP, on the same structures, differed by up to 0.02 eV in the barrier (at most 8%) and up to 0.13 eV in the binding energy (29% of that one).", "definitions": "A minimum counts if the guest has pulled none of the sheet's atoms from its place, or else only where no other was found. A landing is the lowest such one that an atom dropped from that side relaxed into, which can lie within the sheet, or at which the proposed paths stopped at over 2.1 Å from the middle on that side, if the way from there has the same top. A barrier is the path's top over that landing, so it leaves out the energy to get away again afterwards. The binding energy is the free atom's and the empty sheet's, less that of the deepest minimum that counts, which needn't lie on the path. A height is over the sheet's middle plane, as that lies about the atom. The solid metal is fcc Rh.", "empty_sheet": {"cell": "Nb16S32", "unstrained_lattice_constant_A": 3.332, "faces_are_alike": true, "widest_straight_channel_radius_to_the_nuclei_A": 1.91, "cell_moment_muB": {"rev-vdW-DF2": 0.0, "r²SCAN+rVV10": 0.0, "RPBE": 0.03}, "work_function_of_the_upper_face_eV": 6.26}, "free_atom_moment_muB": {"rev-vdW-DF2": 3.0, "r²SCAN+rVV10": 3.0, "RPBE": 3.0}, "energies": {"barrier_from_above_eV": {"rev-vdW-DF2": 2.12, "r²SCAN+rVV10": 2.37, "RPBE": 2.3}, "binding_energy_eV": {"rev-vdW-DF2": 5.47, "r²SCAN+rVV10": 4.79, "RPBE": 4.37}, "top_over_the_free_atom_eV": {"rev-vdW-DF2": -2.79, "r²SCAN+rVV10": -1.76, "RPBE": -1.46}, "top_over_the_deepest_minimum_eV": {"rev-vdW-DF2": 2.68, "r²SCAN+rVV10": 3.04, "RPBE": 2.92}, "deepest_minimum_over_the_solid_metal_eV": {"rev-vdW-DF2": 0.64}, "top_over_the_solid_metal_eV": {"rev-vdW-DF2": 3.33}}, "rates": {"about": "log₁₀ of the passages a second of an atom at the upper landing, by Arrhenius's law with an assumed, and not calculated, attempt frequency of 10¹³ per second. It leaves out getting away on the far side, and the atom's leaving by easier ways.", "at_100_C": {"rev-vdW-DF2": -15.6, "r²SCAN+rVV10": -19.0, "RPBE": -18.1, "spread_in_decades": 3.4}, "at_400_C": {"rev-vdW-DF2": -2.9, "r²SCAN+rVV10": -4.7, "RPBE": -4.2, "spread_in_decades": 1.9}}, "landing_from_above": {"nearest_neighbours_A": {"S": [2.23, 2.23, 2.23], "Nb": [2.86, 2.86, 2.86]}, "guest_hirshfeld_moment_muB": 0.0, "guest_bader_charge_e": 0.1, "largest_move_of_a_sheet_atom_A": 0.23, "cell_moment_muB": {"rev-vdW-DF2": 0.0, "r²SCAN+rVV10": 2.85, "RPBE": 1.53}, "work_function_of_the_upper_face_eV": 5.91}, "top_of_the_path": {"nearest_neighbours_A": {"S": [2.32, 2.34, 2.37, 2.43], "Nb": [2.42, 2.52, 2.66]}, "guest_hirshfeld_moment_muB": 0.0, "guest_bader_charge_e": 0.01, "sheet_bonds_opened": ["Nb–S from 2.49 to 4.13 Å"], "largest_move_of_a_sheet_atom_A": 0.94, "cell_moment_muB": {"rev-vdW-DF2": 0.0, "r²SCAN+rVV10": 0.32, "RPBE": 0.0}, "work_function_of_the_upper_face_eV": 6.01, "energy_of_bending_the_sheet_alone_eV": 3.65}, "structures": {"about": "Cartesian positions in Å, from rev-vdW-DF2, of the guest and of 24 of the sheet's atoms about its way.", "cell": [[13.329, 0.0, 0.0], [-6.664, 11.543, 0.0], [0.0, 0.0, 17.0]], "empty": ["Nb 0.02 1.92 0.00", "S 1.66 0.96 1.58", "S 1.66 0.96 -1.58", "Nb -1.67 4.81 0.00", "S -0.01 3.85 1.56", "S -0.01 3.85 -1.56", "Nb 1.66 -0.95 0.00", "S 3.32 -1.92 1.56", "S 3.32 -1.92 -1.56", "Nb 3.31 1.93 0.00", "S -5.00 0.96 1.58", "S -5.00 0.96 -1.58", "Nb -5.00 -0.96 0.00", "S -3.34 -1.92 1.56", "S -3.34 -1.92 -1.56", "Nb -3.35 1.93 0.00", "S -1.67 0.96 1.55", "S -1.67 0.96 -1.55", "S -3.33 3.85 1.58", "S -3.33 3.85 -1.58", "Nb -0.02 -3.84 0.00", "Nb -1.66 -0.98 0.00", "S 0.00 -1.92 1.57", "S 0.00 -1.92 -1.57"], "landing_from_above": ["Rh 0.00 0.00 2.19", "Nb 0.00 1.96 0.11", "S 1.86 1.07 1.62", "S 1.63 0.94 -1.47", "Nb -1.65 4.79 0.00", "S 0.00 3.90 1.63", "S 0.00 3.83 -1.54", "Nb 1.70 -0.98 0.11", "S 3.37 -1.95 1.63", "S 3.32 -1.91 -1.54", "Nb 3.41 1.96 -0.04", "S -5.06 0.98 1.51", "S -5.00 0.93 -1.61", "Nb -4.98 -0.97 0.00", "S -3.38 -1.95 1.63", "S -3.32 -1.92 -1.54", "Nb -3.41 1.97 -0.04", "S -1.86 1.07 1.61", "S -1.63 0.94 -1.47", "S -3.38 3.89 1.51", "S -3.30 3.86 -1.61", "Nb 0.01 -3.94 -0.04", "Nb -1.70 -0.98 0.11", "S 0.00 -2.15 1.62", "S 0.00 -1.88 -1.47"], "top_of_the_path": ["Rh -0.41 0.16 -0.66", "Nb 0.03 2.51 -0.29", "S 1.49 0.94 1.31", "S 1.60 0.89 -1.80", "Nb -1.73 4.92 -0.08", "S -0.03 3.98 1.54", "S 0.08 4.28 -1.81", "Nb 1.81 -1.15 0.01", "S 3.41 -1.96 1.60", "S 3.34 -1.99 -1.61", "Nb 3.22 1.92 -0.14", "S -4.94 1.01 1.46", "S -5.01 0.87 -1.65", "Nb -5.01 -0.98 0.08", "S -3.62 -2.02 1.92", "S -3.17 -1.90 -1.21", "Nb -3.37 2.01 -0.27", "S -1.68 0.93 1.15", "S -1.69 1.53 -2.02", "S -3.28 3.79 1.46", "S -3.36 4.02 -1.71", "Nb 0.01 -4.01 0.21", "Nb -1.63 -1.52 0.76", "S 0.29 -2.17 1.91", "S -0.09 -2.09 -1.34"]}, "run_times": ["relaxation with rev-vdW-DF2 in our DFT code (3 atoms): 11 s on 8 vCPUs (AMD EPYC).", "starting structures, relaxed by the learned potential PET-MAD-S 1.6 (48 atoms): 43 s on 4 vCPUs (AMD EPYC).", "rev-vdW-DF2 relaxations in our DFT code, with searches for lower electronic states, 16 runs (48 to 49 atoms): 61 to 312 s each on 16 vCPUs (AMD EPYC).", "a search for resting places and paths, by the learned potential PET-MAD-S 1.6 (49 atoms): 1,949 s on 8 vCPUs (AMD EPYC).", "rev-vdW-DF2 climbing elastic band in our DFT code, with a search for lower electronic states at its top, 3 runs (49 atoms): 324 to 581 s each on 16 vCPUs (AMD EPYC).", "single points in our DFT code, with searches for lower electronic states, by rev-vdW-DF2, r²SCAN+rVV10, RPBE, 5 runs (1 to 49 atoms): 40 to 1,821 s each on 16 vCPUs (AMD EPYC).", "single points in our DFT code, with searches for lower electronic states, by rev-vdW-DF2 (48 atoms): 123 s on 16 vCPUs (AMD EPYC).", "rev-vdW-DF2 relaxation of the solid metal in our DFT code (1 atoms): 13 s on 8 vCPUs (AMD EPYC)."]}